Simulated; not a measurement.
{"formula": "Ba2Eu3Cu2Mn2O12", "space_group": "I4/mmm", "property": "electric field gradients and quadrupole couplings", "method": {"name": "r²SCAN+U (U = 3 eV on Cu and 1.7 eV on Mn)", "program": "dft", "known_error": "In our tests on 74 crystals, none a known magnet or with a U, 83 quadrupole couplings lay typically 10% from the measured ones, but small ones can be far off, and in four salts with nearly degenerate d orbitals Fe's Mössbauer splittings were mostly 1.6 to 3 times too large."}, "notes": ["The gradients are for atoms at rest. Vzz is the tensor's principal value of largest size. A coupling is the size of eQVzz/h, for the isotope's tabulated quadrupole moment Q (Stone, IAEA, INDC(NDS)-0833, 2021). A site's number counts its element's sites in the structure's order.", "Spin–orbit coupling is left out, which can move the gradients at and beside Eu. In our tests it moved some heavy elements' by next to nothing, and Bi's in Bi₂Se₃ by over half.", "The remaining notes are on the crystal's structure and ground state.", "r²SCAN can make the volume of a compound of divalent Eu 5% too small. It also binds trivalent Eu too weakly, by about 0.6 eV for each Eu atom beyond its usual error, in our test against measurement.", "r²SCAN+U can choose the wrong magnetic order, or give one to a crystal that really has none."], "caution": "Some of these results are doubtful; see the notes after them.", "values": {"sites": {"Ba": {"Vzz_1e21_V_per_m2": 6.45, "asymmetry": 0.21, "isotope": "137Ba", "quadrupole_coupling_size_MHz": 36.8, "highest_NQR_line_MHz": 18.5}, "Eu1": {"Vzz_1e21_V_per_m2": null}, "Eu2": {"Vzz_1e21_V_per_m2": null}, "Cu": {"Vzz_1e21_V_per_m2": -9.32, "asymmetry": 0.06, "Vzz_axis": "along c", "isotope": "63Cu", "quadrupole_coupling_size_MHz": 49.6, "highest_NQR_line_MHz": 24.8}, "Mn": {"Vzz_1e21_V_per_m2": -3.23, "asymmetry": 0.98, "isotope": "55Mn", "quadrupole_coupling_size_MHz": 25.8, "highest_NQR_line_MHz": 6.84}, "O1": {"Vzz_1e21_V_per_m2": 2.48, "asymmetry": 0.06, "isotope": "17O", "quadrupole_coupling_size_MHz": 1.54, "highest_NQR_line_MHz": 0.46}, "O2": {"Vzz_1e21_V_per_m2": 9.57, "asymmetry": 0.04, "isotope": "17O", "quadrupole_coupling_size_MHz": 5.92, "highest_NQR_line_MHz": 1.78}, "O3": {"Vzz_1e21_V_per_m2": 9.3, "asymmetry": 0.35, "isotope": "17O", "quadrupole_coupling_size_MHz": 5.75, "highest_NQR_line_MHz": 1.69}, "O4": {"Vzz_1e21_V_per_m2": 10.2, "asymmetry": 0.14, "isotope": "17O", "quadrupole_coupling_size_MHz": 6.29, "highest_NQR_line_MHz": 1.88}}}, "structure": {"cell": {"a": 3.866, "c": 35.562}, "sites": [["Ba", "4e", 0, 0, 0.1036], ["Eu", "2a", 0, 0, 0], ["Eu", "4e", 0, 0, 0.2121], ["Cu", "4e", 0, 0, 0.4522], ["Mn", "4e", 0, 0, 0.3343], ["O", "4e", 0, 0, 0.2772], ["O", "4e", 0, 0, 0.3855], ["O", "8g", 0, 0.5, 0.0417], ["O", "8g", 0, 0.5, 0.17]], "relaxed_in": "r²SCAN+U (U = 3 eV on Cu and 1.7 eV on Mn)", "starting_structure": "a measured one from the Crystallography Open Database"}, "ground_state": {"method": "r²SCAN+U", "program": "dft", "energy_above_hull_meV_per_atom": 10, "magnetic_order": "antiferromagnetic"}, "notes_on_the_results": {"notes": ["In 10²¹ V/m², Vzz comes out as −7.28 (asymmetry 0.60) at Eu1 and −15.7 (asymmetry 0.05) at Eu2. That isn't given as a value, since the f shell isn't half full, and this calculation can't be relied on for which of its orbitals are filled.", "At Ba, Mn, O1, O2, O3 and O4, a coarser mesh of k-points may change the gradient by up to a quarter, or by 0.04 × 10²¹ V/m² where it is small.", "The gradients are those of the magnetic state, whose order, uneven filling of the orbitals or slight distortion can give a site a gradient or an asymmetry that the structure's symmetry forbids. Where it makes a site's atoms differ, the largest is given. Vzz runs from +8.63 to +9.30 at O3 and from +9.2 to +10.2 at O4. An NQR line leaves out the hyperfine field of that order, which would split it.", "Where the asymmetry is near 1, Vzz's sign and axis say little.", "The remaining notes are on the crystal's structure and ground state.", "Its Eu has a moment of about 6 μB, which marks it as trivalent, or nearly so. The real trivalent ion has no moment in its ground state, since its orbital moment, which is left out here, cancels its spin. r²SCAN+U also puts its one empty majority-spin 4f level at or just above the Fermi level, which closes any real gap or makes it far too narrow.", "In its magnetic order, a distortion strains the crystal by up to 0.3% and shifts atoms by up to 0.02 Å, which is averaged out in the structure that is given.", "The electrons with a U may settle in several states, and this is the lowest that a search found in this cell.", "r²SCAN puts europium's filled 4f states too high, which often closes a gap. In that functional the crystal's electrons nearly fill whole bands, so the real one may well be a semiconductor."]}, "run_times": {"this_property": ["r²SCAN+U single point with electric field gradients, with its SCF unconverged, 2 runs (42 atoms, spin-polarised): 12 min (144 k-points) and 47 min (225 k-points) on 16 vCPUs (AMD EPYC).", "r²SCAN+U single point with electric field gradients (42 atoms, 225 k-points, spin-polarised): 27 min on 16 vCPUs (AMD EPYC).", "r²SCAN+U single point with electric field gradients (42 atoms, 144 k-points, spin-polarised): 3.9 min on 32 vCPUs (AMD EPYC).", "r²SCAN+U single point, with its SCF unconverged (42 atoms, 196 k-points, spin-polarised): 19 min on 16 vCPUs (AMD EPYC).", "r²SCAN+U single point (42 atoms, 196 k-points, spin-polarised): 57 min on 32 vCPUs (AMD EPYC).", "Together these used 61 vCPU-hours."]}}